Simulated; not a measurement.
{"material": "amorphous Zn₄₆In₂₆Sn₁₅Ga₁₃ oxide", "nominal_atomic_percent": {"Ga": 5.54, "In": 11.09, "O": 57.36, "Sn": 6.4, "Zn": 19.62}, "how_its_cells_were_made": "The learned potential PET-MAD-S 1.6 cooled 6 melts of about 100 atoms (starting temperature 2800 to 3200 K) at 63 to 71 K/ps, with its pressure corrected to DFT's, to 45% of their starting temperature, and then to 300 K in a few ps. VASP, in r²SCAN+rVV10 without spin, then relaxed each glass's atoms and volume at 0 K. Springs kept the hot anions from pairing. So fast a quench leaves more disorder than a real glass has, and the composition may really crystallise or unmix.", "cell": "Number 1 of 6. One cell's values scatter about the glass's.", "atoms_in_the_cell": {"Ga": 5, "In": 11, "O": 58, "Sn": 7, "Zn": 20}, "structure": {"method": "A learned potential's quench, last relaxed in r²SCAN+rVV10 by our DFT code.", "cubic_cell_side_angstrom": 10.764, "positions_angstrom": {"Ga": [[8.16, 8.97, 4.72], [4.66, 0.61, 1.13], [0.84, 6.48, 7.34], [8.32, 2.82, 9.92], [0.6, 1.73, 5.91]], "In": [[9.85, 10.65, 9.97], [5.5, 9.08, 3.57], [2.58, 9.42, 5.81], [3.26, 6.09, 9.16], [0.31, 7.49, 4.55], [2.38, 9.08, 2.38], [8.69, 2.18, 7.11], [8.09, 7.95, 7.49], [2.67, 4.07, 6.32], [2.96, 1.08, 8.61], [5.6, 0.28, 6.34]], "O": [[5.05, 1.3, 8.23], [5.88, 0.16, 2.52], [6.36, 2.84, 3.5], [2.14, 5.27, 0.03], [4.78, 4.67, 9.87], [8.32, 1.02, 9.1], [7.35, 3.38, 8.34], [1.08, 8.21, 6.49], [5.37, 6.84, 3.76], [3.22, 9.84, 7.83], [7.75, 8.09, 3.11], [1.39, 7.39, 8.98], [8.1, 4.65, 10.48], [1.84, 4.98, 8.0], [0.01, 0.86, 0.92], [1.53, 3.04, 4.66], [4.7, 3.96, 6.99], [4.35, 8.45, 1.91], [4.03, 8.02, 9.72], [2.42, 2.75, 2.06], [7.28, 5.24, 2.35], [6.95, 10.26, 4.82], [4.18, 5.26, 1.91], [1.52, 8.42, 0.64], [10.11, 0.68, 6.74], [1.39, 5.86, 3.02], [9.82, 6.38, 7.9], [5.95, 10.49, 0.02], [9.56, 8.69, 5.76], [1.04, 5.63, 5.61], [8.89, 0.69, 3.07], [7.17, 7.57, 5.64], [7.03, 6.32, 8.27], [3.84, 4.5, 4.63], [6.44, 9.49, 7.75], [4.52, 9.6, 5.34], [9.91, 6.72, 0.7], [0.95, 10.49, 9.0], [10.1, 3.87, 2.45], [6.67, 7.3, 0.4], [4.25, 1.79, 5.15], [6.91, 1.9, 5.98], [4.95, 2.46, 0.81], [1.7, 0.44, 4.96], [7.94, 2.17, 0.86], [3.19, 0.06, 10.59], [9.97, 3.11, 5.62], [6.83, 4.9, 5.56], [9.45, 8.91, 8.77], [3.15, 0.26, 2.44], [2.66, 7.89, 4.18], [8.83, 9.7, 0.79], [1.82, 2.3, 7.29], [2.39, 2.63, 10.01], [9.87, 3.25, 8.85], [9.48, 6.04, 4.22], [0.43, 9.01, 3.18], [4.09, 6.78, 7.28]], "Sn": [[3.39, 6.1, 3.58], [7.41, 6.19, 4.15], [3.44, 3.85, 0.63], [5.59, 3.36, 5.23], [2.82, 1.73, 3.77], [0.0, 4.43, 4.24], [2.3, 9.11, 9.67]], "Zn": [[6.55, 0.19, 9.07], [8.38, 7.88, 1.21], [10.08, 10.17, 2.28], [7.46, 0.23, 1.35], [9.63, 2.11, 2.01], [4.8, 8.47, 7.82], [5.71, 5.86, 6.88], [5.69, 6.43, 1.8], [1.08, 6.45, 1.14], [1.83, 1.32, 0.74], [8.62, 4.98, 8.43], [9.03, 5.09, 1.37], [10.6, 9.65, 7.23], [7.26, 1.2, 3.92], [5.32, 8.69, 0.21], [5.44, 3.2, 8.61], [6.5, 5.71, 10.04], [10.26, 7.33, 9.67], [0.98, 3.46, 8.94], [6.55, 3.36, 1.71]]}}, "density": {"method": "The volume that VASP's r²SCAN+rVV10 gave after the learned potential's quench.", "known_error": "It was 4% from the measured density (root mean square) in 45 oxide glasses and dense films.", "g_per_cm3": 6.23}, "thermal_conductivity": {"method": "Calculated by the harmonic theory of Allen and Feldman, in r²SCAN+rVV10 without spin, by our plane-wave PAW DFT code. That relaxed the cell's atoms again at its volume, to 0.003 eV/Å, and found its force constants by perturbation theory, at 500 eV and Γ. They were interpolated to 4×4×4 wavevectors, with the long-ranged forces of the Born charges. A mode's diffusivity sums its couplings to the others by the heat flux, and we gave that sum's delta function a Gaussian's standard deviation of 0.98 meV, which is four spacings of the lower half of the modes. The modes have Bose–Einstein statistics, and the structure is frozen at every temperature. Anharmonicity, the long free paths of sound waves, any electrons' heat and a film's interfaces are left out.", "known_error": "It usually reads low, and it failed its check on films. For about 55 bulk oxide glasses at room temperature, it gave a median 0.8 of the measured value, and 0.65 to 1.1 for eight in ten. About a quarter of those were measured as diffusivities, which we multiplied by our own heat capacities. For 19 oxide and nitride films the median was 0.8 too, but that range was 0.5 to 1.6, and it predicted the changes between one laboratory's films no better than assuming none. In–Zn and In–Ga–Zn oxides read 0.45 to 0.75, and no oxide of Hf or Zr could be checked. Other temperatures are nearly unchecked, and the cold values can be much lower still, as Si₃N₄'s was at 100 K.", "at_300_k_w_per_m_k": 0.801, "along_x_y_and_z_at_300_k_w_per_m_k": [0.783, 0.837, 0.784], "by_temperature_w_per_m_k": {"100 K": 0.464, "150 K": 0.602, "200 K": 0.695, "250 K": 0.758, "300 K": 0.801, "400 K": 0.853, "500 K": 0.88, "600 K": 0.897}}, "dielectric_response": {"method": "Perturbation theory in r²SCAN+rVV10 by our DFT code, on a shifted 2×2×2 mesh, with the ions' part from the harmonic modes at Γ. One soft mode can dominate that part in a cell.", "known_error": "These weren't themselves checked against measurements. In 356 oxide cells both constants were a median 2% above those of a method in VASP, whose static constant erred by about 25% against measured oxides. That one was 1.6 to 1.8 times too high for five of nine films with much La or Zr, and only 0.4 to 0.6 of the four highest measured constants, those of Nb₂O₅, SrTa₂O₆, LaLuO₃ and a bismuth borate.", "electronic_dielectric_constant": 4.28, "static_dielectric_constant": 13.3, "mean_born_charges_e": {"Ga": 2.93, "In": 3.28, "O": -2.1, "Sn": 4.04, "Zn": 2.13}}, "run_times": ["r²SCAN+rVV10 relaxation, perturbation theory with a field and Allen–Feldman sums in our DFT code (101 atoms): 660 s on 16 vCPUs (AMD EPYC)."]}